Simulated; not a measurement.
{"formula": "PrH2", "space_group": "Fm-3m", "property": "relaxed structure and ground state", "method": {"name": "RPBE", "program": "our DFT code", "in_general": "The crystal is relaxed with density functional theory in our DFT code, a plane-wave PAW code, using RPBE, a GGA functional, with spin. DFT starts from a learned potential's guess (PET-MAD or PET-OMat) where that lies near the starting structure, and from the starting structure too where the guess goes far. A few collinear magnetic orders are tried wherever a moment survives, and the relaxation keeps the starting symmetry unless such an order lowers it. All this is at 0 K, for perfectly ordered crystals, without zero-point energy, spin–orbit coupling, a Hubbard U or long-range dispersion forces.", "caveats": ["Holding 4f in the core can leave false steps in formation energy against La and Lu, which keep it in the valence. We haven't measured them in RPBE. A frozen 4f shell overstates the lanthanides' contraction. In our r²SCAN tests against measured cells, insulators' volumes were typically 2% too large with Pr or Nd and 1 to 2% too small with Dy to Tm, against 0.5% too large with Y, La or Lu.", "Our PAW files hold the 4f electrons of Pr in the core, as those of a trivalent ion, so its 4f moments and levels are left out unless a method treats that shell by name."]}, "notes": ["Pr is calculated as trivalent, with its 4f electrons held in the core, so their moment and levels are left out. Its PAW file is pslibrary's, regenerated by Quantum ESPRESSO 7.5's atomic code with an added f projector that was set by agreement with VASP.", "Holding 4f in the core can leave false steps in formation energy against La and Lu, which keep it in the valence. We haven't measured them in RPBE. A frozen 4f shell overstates the lanthanides' contraction. In our r²SCAN tests against measured cells, insulators' volumes were typically 2% too large with Pr or Nd and 1 to 2% too small with Dy to Tm, against 0.5% too large with Y, La or Lu."], "values": {"volume_Å3_per_atom": 14.67, "density_g_per_cm3": 5.39, "formation_energy_eV_per_atom": -0.533, "band_gap_eV": 0.0, "magnetic_order_without_4f_moments": "none"}, "structure": {"cell": {"a": 5.605}, "sites": [["Pr", "4a", 0, 0, 0], ["H", "8c", 0.25, 0.25, 0.25]], "relaxed_in": "RPBE", "starting_structure": "a measured one, of the deuterated compound, from the Crystallography Open Database", "before_relaxation": {"space_group": "Fm-3m", "cell": {"a": 5.491}, "sites": [["Pr", "4a", 0, 0, 0], ["H", "8c", 0.25, 0.25, 0.25]]}}, "measured": ["Measured at an unlisted temperature: a = 5.491 Å (Arons and Cable, Solid State Communications 55, 835, 1985; COD 1537670). That crystal had deuterium in place of hydrogen. The relaxed volume is 6.4% larger."], "notes_on_the_results": {"notes": ["Relaxed PrH₂: space group Fm-3m, 3 atoms in the primitive cell, 14.67 Å³ per atom, 5.39 g/cm³", "Neighbours: Pr has 8 H at 2.43 Å [PrH₈ cube]. H has 4 Pr at 2.43 Å. The shortest Pr–Pr distance is 3.96 Å.", "Formation energy: −0.533 eV per atom, from double hcp Pr (space group P6_3/mmc) and H₂ molecules.", "Magnetism: no moments. No lower state came from starting with parallel spins. Pr's 4f moment is left out, since its 4f electrons are held in the core.", "Band gap (RPBE): none, so it is a metal. The density of states at the Fermi level, averaged over about 0.1 eV, is 0.28 per eV per atom."]}, "run_times": {"this_calculation": ["Our DFT code, RPBE single point, 4 runs (3 atoms): from 1 s (9×9×9 k-mesh, light settings) to 3 s (9×9×9 k-mesh, spin-polarised, light settings) on 4 vCPUs, summing to 9 s.", "Our DFT code, RPBE relaxation, 2 runs (3 atoms): 5 s (17×17×17 k-mesh, 2 steps) and 8 s (1,024 k-points, 6 steps) on 4 vCPUs.", "Our DFT code, RPBE single point with band energies (3 atoms, 1,024 k-points, bands at 177 k-points): 3 s on 4 vCPUs (AMD EPYC).", "Together these used 1.7 vCPU-minutes."]}}